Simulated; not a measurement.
{"formula": "C24H18Cu2I2N4O3", "space_group": "C2", "property": "point defect", "of": {"defect": "S on O's site", "site": ["O", "2a", 0, 0.5618, 0]}, "method": {"name": "r²SCAN+rVV10 supercell at one k-point, searched from several starting structures in PBEsol, corrected for its size, and set against HSE06's band edges", "program": "VASP 6.6.1, with our DFT code for the band edges and the permittivity, and pydefect 0.10.1 for the correction"}, "notes": ["Charges from +2 to −2 were calculated, in a supercell of 159 atoms whose images lie 8.8 Å apart. There, at one mean-value k-point, away from Γ, VASP relaxed 15 defect structures with PBEsol, and then, with r²SCAN+rVV10, the best at each charge that the defect held. A relaxation stops, often at its first step in the second functional, once it is predicted to gain under 4 meV more in the first or 8 meV in the second, and that gain is counted. One that runs out of steps may have up to 50 meV left. The size correction (after Kumagai and Oba) uses a static permittivity of 3.8 to 5.5 by axis. Of two sites it is on the one that is lowest at a charge of 0, by 0.55 eV in PBEsol. Its other charges were started only there, and on another site its levels may differ.", "An electron that might trap itself beside it wasn't sought. Only the nearest neighbours are listed, so longer bonds may be left out.", "The remaining notes are on the crystal's structure and ground state.", "r²SCAN binds monovalent Cu in halides too weakly against divalent Cu and the metal, by 0.3 to 0.5 eV for each Cu atom in our tests against measurement. So it makes the real CuCl, CuBr and CuI unstable, and halides with less Cu too stable.", "r²SCAN+rVV10 puts Cu's and Ag's filled d levels too high, so such a compound's gap is typically 0.6 to 1.1 eV too narrow, and can close."], "caution": "Some of these results are doubtful; see the notes after them.", "structure": {"cell": {"a": 31.136, "b": 4.059, "c": 8.848, "beta": 98.56}, "sites": [["N", "4c", 0.1059, 0, 0.6187], ["N", "4c", 0.1987, 0.5631, 0.237], ["H", "4c", 0.0077, 0.6583, 0.2894], ["H", "4c", 0.0391, 0.4168, 0.5349], ["H", "4c", 0.0604, 0.1053, 0.0832], ["H", "4c", 0.0897, 0.5744, 0.2151], ["H", "4c", 0.1089, 0.8744, 0.9093], ["H", "4c", 0.1327, 0.8896, 0.6755], ["H", "4c", 0.1492, 0.3613, 0.0828], ["H", "4c", 0.1878, 1.0008, 0.5515], ["H", "4c", 0.2428, 0.7831, 0.4039], ["Cu", "4c", 0.2442, 0.4677, 0.1034], ["C", "4c", 0.0174, 0.4808, 0.7519], ["C", "4c", 0.0237, 0.394, 0.9051], ["C", "4c", 0.044, 0.3507, 0.6544], ["C", "4c", 0.0565, 0.176, 0.9636], ["C", "4c", 0.0774, 0.1353, 0.7117], ["C", "4c", 0.0835, 0.0491, 0.8665], ["C", "4c", 0.0976, 0.9514, 0.465], ["C", "4c", 0.1234, 0.621, 0.2609], ["C", "4c", 0.1338, 0.8024, 0.3951], ["C", "4c", 0.1564, 0.5032, 0.1873], ["C", "4c", 0.1776, 0.8554, 0.4497], ["C", "4c", 0.2086, 0.7339, 0.3674], ["O", "2a", 0, 0.5618, 0], ["O", "4c", 0.0636, 0.0256, 0.3835], ["I", "4c", 0.2013, 0.484, 0.8271]], "relaxed_in": "r²SCAN+rVV10", "starting_structure": "a measured one from the Crystallography Open Database"}, "values": {"stable_charges": null, "transition_levels": null, "formation_energy_with_fermi_level_at_valence_band_top_eV": null, "formation_energy_with_fermi_level_in_mid_gap_eV": null}, "ground_state": {"method": "r²SCAN+rVV10", "program": "our DFT code", "energy_above_hull_meV_per_atom": 227, "magnetic_order": "none"}, "notes_on_the_results": {"notes": ["The band edges are HSE06's, by our DFT code, 2.4 eV apart. Aligned by the mean electrostatic potential, HSE06's valence-band top lies 0.61 eV below r²SCAN+rVV10's, and its conduction-band bottom 0.32 eV above r²SCAN+rVV10's, whose gap is 1.44 eV with the supercell's settings. These values leave out spin–orbit coupling, which narrows the ground state's gap by 0.04 eV. Unless it is said below, a deep level stays put while those edges move, so its depth changes by that edge's shift.", "The defect's levels aren't settled, since at a charge of +2 and +1 a run didn't finish or didn't settle.", "The study goes on without counting those runs of the defect, so none of the numbers below is settled. That leaves no calculated state at a charge of +2 and +1, though one there may be stable. It may lie far lower, so any formation energy below may be far too high, and any charge beyond those that were calculated is a guess. The states that are counted give no level in the gap.", "At a charge of 0, it has 2 C at 1.75 Å, where O had 2 C at 1.38 Å, and lies 0.3 Å off the site.", "Formation energy, not settled: 0.20 eV with the Fermi level in mid-gap (0.20 eV at the valence-band top and 0.20 eV at the conduction-band bottom), with chemical potentials, counted from the elements at 0 K, of −0.67 eV for S and −2.55 eV for O, in equilibrium with elemental C, elemental Cu, solid NH₃·H₂O, solid (NH₄)₂CO₃·H₂O from OQMD, solid Cu₃S₂ (structure by analogy) and solid H₂O from the Materials Project. By these energies the crystal can't form from H₂, I₂, N₂ and O₂ at 1000 K and 1 bar (−0.71 eV for H, −1.06 eV for I, −1.03 eV for N and −1.10 eV for O), so, of the growths that its competing phases allow, the one that needs the least of those gases is taken, whether or not it is the best. These energies put the crystal 227 meV per atom above its competing phases of other formulas, so it is taken as level with them, which narrows the chemical potentials' range or fixes them.", "At a charge of +2 and +1 at least one starting structure didn't settle, or rearranged the whole cell, and is left out.", "The remaining notes are on the crystal's structure and ground state.", "Its volume ends 5% smaller than in the measured structure from which it began. The calculation leaves out thermal and zero-point expansion."], "on_the_method": {"known_error": "This sort of defect wasn't checked systematically, but donors' levels deeper than 0.1 eV were 0.4 eV from measured ones on average, and anion vacancies' 0.6 eV; formation energies were 0.5 eV off for Schottky and Frenkel pairs, nearly all in halides, and a like calculation of neutral oxygen vacancies was 0.8 eV off."}}, "run_times": {"this_property": ["Our DFT code, r²SCAN single point, 2 runs (53 atoms): 20 s (36 k-points) and 31 s (80 k-points) on 16 vCPUs (AMD EPYC).", "Our DFT code, r²SCAN single point with band energies, 2 runs (53 atoms, 36 k-points): 21 s (bands at 10 k-points) and 31 s (bands at 50 k-points) on 16 vCPUs (AMD EPYC).", "Our DFT code, HSE06 single point with band energies (53 atoms, 49 k-points, bands at 1 k-point): 9.3 min on 32 vCPUs (Intel Xeon).", "Our DFT code, r²SCAN single point with band energies (53 atoms, 49 k-points, bands at 4 k-points): 17 s on 16 vCPUs (AMD EPYC).", "Our DFT code, r²SCAN DFPT Γ-point phonons, permittivity and Born charges with their ground state (53 atoms, 48 k-points, further k-points of its own for the field's response): 9.4 min on 16 vCPUs (AMD EPYC).", "pydefect, finite-size charge corrections, 9 runs: 2 to 4 s each on 4 vCPUs, summing to 27 s.", "Its runs, timed or not, include those on the perfect crystal, and any on an element, but not those behind its hull of competing phases."]}}